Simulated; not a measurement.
{"formula": "NbCrPt2", "space_group": "P4/mmm", "property": "plasma frequency and Fermi velocity", "method": {"name": "r²SCAN", "program": "The DFT code and BoltzTraP2 26.3.1", "known_error": "In our tests on 28 metals, its plasma frequencies missed the measured ones by 13% in the median and were mostly too high, most of all in the magnets Fe and FeSn, at 1.7 and 2.6 times the measured."}, "notes": ["BoltzTraP2 interpolated the bands from 294 irreducible k-points. The sums over the Fermi surface are at 300 K, without spin–orbit coupling. The plasma frequency is Drude's, unscreened. All electrons are taken to have one mean free path λ, which isn't calculated. Correlations that make electrons heavier are left out.", "These are the figures of the magnetic order that is given, and can change much with that order.", "The remaining notes are on the crystal's structure and ground state.", "r²SCAN puts the magnetic metals Cr, Fe and Co too low in energy beside many of their compounds, so one that has been made can seem unstable, most of all where that element is among its competing phases.", "r²SCAN can give a metal moments that are too large, or that the real one lacks, and can choose the wrong order."], "values": {"plasma_frequency_eV": 5.0, "rms_fermi_velocity_1e5_m_per_s": 4.13, "resistivity_times_mean_free_path_1e-16_ohm_m2": 9.62, "lowest_plasma_frequency_eV": 4.57, "highest_plasma_frequency_eV": 5.76, "resistivity_times_mean_free_path_along_best_axis_1e-16_ohm_m2": 7.94, "resistivity_times_mean_free_path_along_worst_axis_1e-16_ohm_m2": 10.8, "spin_polarisation_of_current_percent": -34}, "structure": {"cell": {"a": 3.91, "c": 3.981}, "sites": [["Nb", "1a", 0, 0, 0], ["Cr", "1c", 0.5, 0.5, 0], ["Pt", "2e", 0, 0.5, 0.5]], "relaxed_in": "r²SCAN", "starting_structure": "a calculated one from the Alexandria database"}, "ground_state": {"method": "r²SCAN", "program": "dft", "energy_above_hull_meV_per_atom": 81, "magnetic_order": "ferrimagnetic"}, "notes_on_the_results": {"notes": ["The plasma frequency is 4.57 eV in the ab plane and 5.76 along c, with a root mean square of 5.00.", "The resistivity times λ is 10.8 × 10⁻¹⁶ Ω m² in the ab plane and 7.94 along c, with a harmonic mean of 9.62.", "The mean plasma frequency is 2.86 eV for the majority spin and 4.10 eV for the minority spin, which add in squares. In these sums the two spins have 0.42 and 0.43 states per eV and atom, with root-mean-square velocities of 3.37 and 4.75 × 10⁵ m/s. With one relaxation time, the current's spin polarisation is 34%, in favour of the minority spin."]}, "run_times": {"this_property": ["r²SCAN single point with band energies, 3 runs (4 atoms, 3,528 k-points, spin-polarised): from 11 s (bands at 294 k-points) to 14 s (bands at 128 k-points) on 16 vCPUs, summing to 38 s.", "BoltzTraP2, band interpolation and Boltzmann transport, 2 runs (4 atoms): 17 s (10 bands, 294 irreducible k-points) and 22 s (13 bands, 128 irreducible k-points) on 4 vCPUs (AMD EPYC).", "Together these used 13 vCPU-minutes."]}}